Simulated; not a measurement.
{"property": "segregation of a dopant, solute or vacancy to a planar fault", "host": "Hf", "host_structure": "hcp", "fault": "I2 stacking fault on (0 0 0 1)", "guest": "Mn on a site of Hf", "series": ["Guests on sites of Hf at the I2 stacking fault on (0 0 0 1) in hcp Hf"], "definition": "A segregation energy is that of the cell with the guest at a site, less that with it at the reference, 11.4 Å from the fault's middle. A negative one means that the fault binds the guest.", "method": "r²SCAN, with plane waves and PAW, in a fixed periodic cell of 120 sites, in which the faults lie 25 Å apart and the guest 11.1 Å from its images. The learned potential PET-MAD, which knows no charge, relaxed 12 starts, with the guest or its neighbours pushed off each site. r²SCAN relaxed every atom, from each ideal site and from a form off it, keeping each start's symmetry. The plane waves faded out smoothly about a cutoff of 480 eV, with Gaussian smearing of 0.2 eV, and energies are taken to zero width. It was relaxed on 3×3×1 k-points, and its energy is on 6×6×2. The DFT code's search for lower electronic states ran on each final structure, on the coarser mesh, and included magnetic ones. PBEsol and RPBE repeated the main sites as single points on r²SCAN's structures, at 360 and 360 eV. The structures were scaled by 0.989 for PBEsol and 1.012 for RPBE, which brings the pure host to that functional's own volume. There is no spin–orbit coupling, and no vibration or temperature. Neighbours are listed out to 3.81 Å, or to 1.22 times the nearest one's distance if that is more.", "known_errors": "No segregation energy has been checked directly. The changes that they imply in an intrinsic fault's energy missed their check against four measured alloys of Cu and Ag, with 5 to 10% of solute: all fell, as measured, but the median error was 75% (8 mJ/m²), and the three of Cu fell too far. Wider or longer cells, or denser k-meshes, moved the energies of ten substitutional solutes in nonmagnetic elemental metals by 0.005 eV (5%) on average, and at most by 0.02. Larger cells weren't tried in compounds. A search with three times the starts and no symmetry changed one of 13 cases drawn at random, none of them an interstitial, by over 0.01 eV. That was Ni in TiN, by 0.06, which can leave its site in several directions. A metal's expansion is an estimate, corrected by the finer mesh's stress and a guessed stiffness, and can differ by 0.05 Å from its relaxed structure's.", "segregation_energy_on_the_site_nearest_the_fault's_middle_eV": {"r2SCAN": -0.103, "PBEsol": -0.052, "RPBE": -0.063}, "agreement": "The methods agree on the sign. They span 0.051, or 70% of their mean size.", "lowest_site_near_the_fault": {"height_ang": -3.83, "segregation_energy_eV": {"r2SCAN": -0.133, "PBEsol": -0.108, "RPBE": -0.097}}, "sites": [{"height_ang": -1.28, "segregation_energy_eV": {"r2SCAN": -0.103, "PBEsol": -0.052, "RPBE": -0.063}, "r2SCAN": {"without_the_guest": {"stacking": "cubic", "neighbours_ang": "3 Hf at 3.144, 3 Hf at 3.160, 6 Hf at 3.199"}, "neighbours_ang": "3 Hf at 3.120, 3 Hf at 3.134, 6 Hf at 3.183", "move_off_the_site_ang": 0.03, "moment_muB": 3.97, "segregation_on_the_coarser_mesh_eV": -0.075}}, {"height_ang": -3.83, "segregation_energy_eV": {"r2SCAN": -0.133, "PBEsol": -0.108, "RPBE": -0.097}, "r2SCAN": {"without_the_guest": {"stacking": "hexagonal", "neighbours_ang": "3 Hf at 3.137, 3 Hf at 3.144, 6 Hf at 3.199"}, "neighbours_ang": "3 Hf at 3.081, 3 Hf at 3.118, 6 Hf at 3.183", "move_off_the_site_ang": 0.03, "moment_muB": 3.97, "segregation_on_the_coarser_mesh_eV": -0.116}}, {"height_ang": -8.88, "segregation_energy_eV": {"r2SCAN": 0.007}, "r2SCAN": {"without_the_guest": {"stacking": "hexagonal", "neighbours_ang": "3 Hf at 3.123, 3 Hf at 3.130, 6 Hf at 3.199"}, "neighbours_ang": "3 Hf at 3.085, 3 Hf at 3.095, 6 Hf at 3.172", "move_off_the_site_ang": 0.0, "moment_muB": 3.96, "segregation_on_the_coarser_mesh_eV": 0.006}}, {"height_ang": -11.41, "role": "the reference", "stands_at_eV": 0.0, "r2SCAN": {"without_the_guest": {"stacking": "hexagonal", "neighbours_ang": "3 Hf at 3.125, 3 Hf at 3.130, 6 Hf at 3.199"}, "neighbours_ang": "3 Hf at 3.088, 3 Hf at 3.093, 6 Hf at 3.171", "move_off_the_site_ang": 0.0, "moment_muB": 3.97}}], "change_in_the_fault's_energy_for_each_percent_of_those_sites_mJ_per_m2": {"about": "It's an estimate for dilute guests spread at random, with no segregation. One part sums the energies on the 4 atomic planes of Hf nearest the fault, and is uncertain by about 0.5, from the reference alone. The other is from the fault's own stress, as each per cent changes the lattice by −0.093%, taken as alike along all axes.", "r2SCAN": -9.5, "its_parts": {"from_the_sites": -8.5, "from_the_lattice": -0.9}}, "relaxation_volume_at_the_reference_from_the_cell's_pressure_r2SCAN_ang3": -6.2, "clean_fault_r2SCAN": {"energy_mJ_per_m2": 346, "expansion_along_the_normal_ang": 0.1, "volume_for_each_site_ang3": 22.45}, "perfect_crystal_r2SCAN": {"space_group": "P6_3/mmc (194)", "unstrained_cell_to_which_the_indices_refer": {"a_ang": 3.198, "b_ang": 3.198, "c_ang": 5.047, "alpha": 90.0, "beta": 90.0, "gamma": 120.0}, "bulk_modulus_at_fixed_shape_and_sites_GPa": 110}, "structures_r2SCAN": {"about": "The atoms are those nearest the guest, in Å from it, with z along the fault's normal.", "cell_ang": [[9.596, -5.54, 0.0], [0.0, 11.08, 0.0], [-1.599, -0.923, 25.337]], "at_a_height_of_-1.28_ang": ["Mn 0.000 0.000 0.000", "Hf 0.001 -1.837 2.521", "Hf -1.590 0.919 2.521", "Hf 1.594 0.920 2.521", "Hf -1.571 -0.907 -2.555", "Hf 1.573 -0.906 -2.555", "Hf 0.001 1.815 -2.555", "Hf 1.592 2.755 -0.032", "Hf 3.183 0.001 -0.032", "Hf -1.590 -2.757 -0.033", "Hf -3.183 0.002 -0.033", "Hf 1.590 -2.758 -0.032", "Hf -1.594 2.757 -0.032", "Hf -3.219 -1.859 2.551", "Hf 3.222 -1.859 2.550", "Hf 0.001 3.719 2.550", "Hf 0.001 -3.714 -2.584", "Hf -3.216 1.858 -2.584", "Hf 3.218 1.858 -2.584", "Hf 0.000 0.000 -5.064", "Hf -1.597 -0.921 5.061", "Hf 1.596 -0.921 5.061", "Hf 0.000 1.842 5.061", "Hf -1.600 -4.598 2.529", "Hf -4.782 0.913 2.529", "Hf 1.603 -4.598 2.528", "Hf -3.181 3.687 2.528", "Hf 3.194 -3.684 -2.560", "Hf -1.594 4.609 -2.560", "Hf 1.596 4.609 -2.560"], "at_the_reference": ["Mn 0.000 0.000 0.000", "Hf -1.577 -0.911 -2.493", "Hf 0.001 1.822 -2.494", "Hf 1.579 -0.912 -2.493", "Hf -1.578 -0.912 2.498", "Hf 1.581 -0.912 2.497", "Hf 0.002 1.824 2.498", "Hf 1.611 2.729 -0.003", "Hf -3.170 0.029 -0.003", "Hf -1.611 2.731 -0.003", "Hf -1.558 -2.761 -0.003", "Hf 3.171 0.029 -0.003", "Hf 1.560 -2.763 -0.003", "Hf -3.211 1.855 -2.530", "Hf -3.211 1.855 2.533", "Hf 3.215 1.855 -2.531", "Hf 0.002 -3.711 -2.531", "Hf 0.002 -3.710 2.533", "Hf 3.215 1.855 2.533", "Hf 0.000 -0.001 4.995", "Hf 0.001 -0.001 -5.001", "Hf -1.600 4.599 -2.515", "Hf 1.602 4.599 -2.514", "Hf -4.782 -0.913 2.518", "Hf -3.181 -3.686 2.518", "Hf 3.184 -3.686 -2.515", "Hf 4.785 -0.913 -2.515", "Hf -1.600 4.600 2.519", "Hf 3.185 -3.686 2.519", "Hf -0.001 5.522 -0.004"]}, "run_times": ["r²SCAN relaxation of the perfect crystal, in the DFT code (2 atoms): 20 s on 8 vCPUs (AMD EPYC).", "r²SCAN relaxation of a fault, with single points of it and of the perfect crystal, in the DFT code (10 atoms): 717 s on 16 vCPUs (Intel Xeon).", "a search of a guest's sites and forms on the learned potential PET-MAD (120 atoms): 38 s on 16 vCPUs (AMD EPYC).", "r²SCAN runs of the wide cell without a guest, in the DFT code, 2 runs (120 atoms): 307 to 1,050 s each on 16 vCPUs (AMD EPYC, Intel Xeon).", "r²SCAN relaxation and single point of a guest at one site, in the DFT code (120 atoms): 3,905 s on 32 vCPUs (AMD EPYC).", "r²SCAN relaxation and single point of a guest at one site, in the DFT code, 7 runs (120 atoms): 94 to 145 s each on one H100.", "PBEsol search for the perfect crystal's volume, in the DFT code (2 atoms): 12 s on 8 vCPUs (Intel Xeon).", "PBEsol single points on r²SCAN's structures, in the DFT code, 3 runs (120 atoms): 41 to 52 s each on one H100.", "RPBE search for the perfect crystal's volume, in the DFT code (2 atoms): 15 s on 8 vCPUs (Intel Xeon).", "RPBE single points on r²SCAN's structures, in the DFT code, 3 runs (120 atoms): 46 to 56 s each on one H100."]}